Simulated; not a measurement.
{"step": "Co(cyclo[CCHCHCHCH])(CO)2* → Co(CO)2* + cyclo[CCHCHCHCH]*", "face": "Co(0001)", "about": "Part of a network of reactions for the thermal atomic layer deposition of Co on itself. The slab was cut from the crystal at rev-vdW-DF2's lattice (a = 2.478, c = 4.003 Å), and is 6.0 Å thick, with its lowest 50% of atoms held. It's a magnet in rev-vdW-DF2, with up to 1.7 μB on an atom, and the learned potentials that proposed its structures take no spin. In rev-vdW-DF2's tests of this slab with Cl, CO and an adatom, a finer k-mesh than the energies' moved an energy of adsorption by up to 0.02 eV (1.2%), a wider cell (where the site was the same) by 0.01 eV (0.7%), and more held layers by 0.02 eV (0.9%), where the percentages are of those energies' mean size. r²SCAN+rVV10 makes the clean slab a stronger magnet than rev-vdW-DF2 does (1.80 μB an atom against 1.67), and can stand apart on it: counted from CH₄ and H₂, it puts a C atom 0.67 eV higher, against at most 0.13 on the pure metals without spin.", "method": "Plane-wave PAW DFT in our DFT code. rev-vdW-DF2 made the structures and vibrations, from starts that learned potentials proposed, and r²SCAN+rVV10, optB88-vdW and RPBE are single points on those structures. optB88-vdW is close kin to rev-vdW-DF2, so their agreement shows little, and RPBE has no dispersion, so it binds large fragments too weakly. A star marks what is adsorbed. Each fragment is alone in its cell on a clean face, where a film that grows is crowded and rough. Energies are electronic, with no zero-point energy unless they say so. The slab is Co100, with its lowest 50 atoms held, in a cell of 1.33 nm² by 22.5 Å, with a dipole correction. Its k-mesh is 2×2 shifted for structures and 2×2 shifted for energies, which are extrapolated from a Gaussian smearing of 0.2 eV. Each energy had a search for lower electronic states. rev-vdW-DF2's also tested for a magnet, and the other methods have spin only where it found one. Wavenumbers are with the slab held still, so by the reduced mass the stretch of a bond to one of its atoms is too low, by up to about half where that atom is much the lighter. Reactants and products are each at their lowest found, and apart, from runs that aren't among those timed here. Atoms count as bonded within 1.22 times the sum of their covalent radii plus 0.1 Å, and hollows of different stacking aren't told apart.", "search": "The learned potential PET-MAD began 32 scans, and refined the lowest, which it also tried at 24 other places. Another learned potential climbed from 32 copies of the lowest tops. DFT tried 3 of the lowest paths, and a lower one may exist. Moves between sites and conformers are taken to be faster than the step. One calculator jumped between all these structures, which is the likely cause of any warning on its trajectory's energy.", "known_errors": ["Against 15 barriers of small molecules on Ru, Rh, Ir and NiAl, derived from measurements (three are those of functionals that match molecular beams, one of them RPBE), the mean absolute error was 0.41 eV (46% of the mean size) in rev-vdW-DF2, 0.50 (55%) in r²SCAN+rVV10, 0.35 (39%) in optB88-vdW and 0.16 (18%) in RPBE. On average rev-vdW-DF2 put the 7 from the gas 0.56 eV (77%) too low, the 5 splittings on the surface 0.29 eV (31%) too low and the 3 recombinations 0.28 eV (22%) too high. In rev-vdW-DF2, 29 differences between them of over 0.2 eV (0.87 on average) were 58% off, and 86% had the right sign. So rev-vdW-DF2 missed our pass mark (0.2 eV and 25%, with differences under 50% off and 85% right in sign). RPBE met it. Trends between faces are barely tested. No measured case had a halogen, a precursor or a large ligand, or was on Mo or a silicide.", "In all 26 whole reactions that were checked against tabulated enthalpies (of metal halides, carbonyls and RuO₄), all four methods put the way from the gaseous precursor to the film too far uphill, by a mean 1.6 to 1.9 eV a molecule (47% to 57% of the mean size). Their spread doesn't show this error, and how it's shared among the steps is unknown.", "A random 162 steps were searched again on PET-MAD alone, about three times as hard and from another seed. In rev-vdW-DF2 its top was over 0.1 eV lower (about 14% of a typical barrier) in 24, and that much higher in 11. Only 10 of the lower ones were converged saddles that lead to the products, and those were at most 0.5 eV lower.", "As a test of the program alone, VASP made r²SCAN+rVV10 single points on the same structures for 1099 steps of smaller fragments without spin. Its barriers differed from our DFT code's by a mean 0.004 eV (0.6% of their mean size), and by at most 0.03."], "outcome": "The top is a saddle that was converged on DFT's forces, with a negative curvature along its mode. DFT relaxations from its two sides gave the structures before and after it. Those could stop at 0.05 eV/Å, so either may be a shelf and no true minimum.", "top_above_the_reactants_eV": {"rev-vdW-DF2": 0.81, "r²SCAN+rVV10": 0.89, "optB88-vdW": 0.85, "RPBE": 0.94, "range": "0.13 eV, 15% of their mean size (0.08 eV without RPBE)"}, "reaction_energy_eV": {"rev-vdW-DF2": 0.64, "r²SCAN+rVV10": 0.76, "optB88-vdW": 0.63, "RPBE": 0.43, "range": "0.33 eV, 54% of their mean size (0.13 eV without RPBE)", "signs": "agree"}, "rates": {"about": "By transition-state theory, at kT/h over the highest in free energy of the top and the two sides, with no tunnelling, diffusion or count of equivalent paths. Where two fragments meet, a constant is per site, and is to be multiplied by both coverages. The adsorbate's atoms vibrate harmonically on a rigid slab, with imaginary modes and those under 50 cm⁻¹ raised to that, which understates the entropy of what is loosely bound.", "°C": [200, 300, 400], "forward": {"rev-vdW-DF2_zero_point_change_to_the_top_eV": -0.05, "rev-vdW-DF2_prefactor_over_the_top_at_300_°C_per_s": "3.3e+12", "log10_rate_constant_per_s": {"rev-vdW-DF2": [4.4, 5.9, 6.9], "r²SCAN+rVV10": [3.6, 5.2, 6.3], "optB88-vdW": [4.0, 5.5, 6.6], "RPBE": [3.0, 4.7, 5.9], "range": [1.4, 1.2, 1.0], "range_without_RPBE": [0.8, 0.7, 0.6]}}, "backward": {"rev-vdW-DF2_zero_point_change_to_the_top_eV": -0.01, "rev-vdW-DF2_prefactor_over_the_top_at_300_°C_per_s": "6.9e+11", "log10_rate_constant_per_s": {"rev-vdW-DF2": [10.2, 10.5, 10.7], "r²SCAN+rVV10": [10.6, 10.8, 11.0], "optB88-vdW": [9.7, 10.0, 10.3], "RPBE": [6.5, 7.5, 8.1], "range": [4.1, 3.3, 2.9], "range_without_RPBE": [0.9, 0.8, 0.7]}}}, "in_rev-vdW-DF2": {"apart": {"Co(cyclo[CCHCHCHCH])(CO)2*": "Co to 3 Co; C to 1 Co (×6); C to 3 Co", "Co(CO)2*": "Co to 3 Co; C to 1 Co; C to 3 Co", "cyclo[CCHCHCHCH]*": "C to 3 Co; C to 1 Co (×4)"}, "along_the_path": {"before": {"eV_against_the_top_on_the_structures_mesh": -0.57, "parting_Co1–C2_Å": 1.91, "bonded": "Co to 4 Co; C to 1 Co (×5); C to 3 Co (×2); O to 1 Co"}, "top": {"eV_against_the_top_on_the_structures_mesh": 0.0, "parting_Co1–C2_Å": 2.75, "bonded": "Co to 3 Co; C to 3 Co (×3); C to 1 Co (×3)"}, "after": {"eV_against_the_top_on_the_structures_mesh": -0.02, "parting_Co1–C2_Å": 3.09, "bonded": "Co to 3 Co; C to 3 Co (×3); C to 1 Co (×4)"}}, "at_the_top": {"bonds_to_the_slab_Å": {"Co1–Co(s)": [2.24, 2.42, 2.46], "C2–Co(s)": [1.96, 2.18, 2.18], "C3–Co(s)": [1.98], "C7–Co(s)": [2.12], "C9–Co(s)": [2.02], "C11–Co(s)": [1.9, 1.94, 1.94], "C13–Co(s)": [1.96, 2.02, 2.14]}, "own_bonds_Å": {"C2–C3": 1.48, "C3–C5": 1.46, "C5–C7": 1.43, "C2–C9": 1.48, "C7–C9": 1.47, "Co1–O12": 1.97, "C11–O12": 1.26, "Co1–C13": 1.87, "C13–O14": 1.23}, "bader_charge_e": -1.53, "bader_charges_e": {"Co1": 0.56, "C2": -0.35, "C3": -0.14, "C5": -0.13, "C7": -0.13, "C9": -0.16, "C11": 0.34, "O12": -1.09, "C13": 0.37, "O14": -1.06}, "work_function_eV": {"clean": 5.22, "with_it": 4.81}, "d_band_centre_of_the_bonded_atoms_when_clean_eV": -1.39, "moment_of_the_cell_μB": {"clean": 165.6, "with_it": 162.13}, "largest_move_of_a_slab_atom_Å": 0.32, "wavenumbers_cm-1": "38i 80 112 125 134 159 174 189 201 223 284 317 326 340 353 368 399 409 460 561 582 697 728 736 754 775 840 923 955 997 1024 1056 1204 1215 1294 1335 1370 1506 3053 3071 3077 3100", "structure_Å": "Co1 0.00 0.00 1.90; C2 1.71 2.13 1.61; C3 3.02 2.74 1.93; H4 3.86 2.20 2.36; C5 2.81 4.17 2.13; H6 3.57 4.85 2.54; C7 1.41 4.43 2.17; H8 0.97 5.28 2.69; C9 0.70 3.17 1.92; H10 -0.27 2.97 2.38; C11 -1.96 1.25 1.27; O12 -1.59 1.01 2.45; C13 1.58 -0.93 1.56; O14 2.47 -1.42 2.26; Co(s) 1.70 0.66 0.31; Co(s) 0.48 -1.56 0.07; Co(s) -0.77 0.60 -0.12; Co(s) 0.47 2.81 -0.05; Co(s) 2.99 2.73 -0.05; Co(s) 1.73 4.95 0.14; Co(s) -3.27 0.60 0.06; Co(s) -2.02 2.76 0.05; Co(s) 2.98 -1.54 0.07"}}, "notes": ["Whatever has over nine atoms other than H is in a wider cell than the rest. Each energy is taken against its own cell's clean slab."], "doubts": ["Some of these results are doubtful; see the notes after them."], "notes_on_the_results": {"doubts": ["Co(cyclo[CCHCHCHCH])(CO)2* has a ligand that touches its Co only by another atom than the usual C, which is 2.37 Å away.", "Co(cyclo[CCHCHCHCH])(CO)2* changes the cell's moment by -2.9 μB in rev-vdW-DF2, but by +1.1 in r²SCAN+rVV10, so their magnetic states may differ.", "Co(cyclo[CCHCHCHCH])(CO)2* has a ring that lies on the slab, and holds its Co by only one carbon, so it's well on the way to splitting.", "The top changes the cell's moment by -3.5 μB in rev-vdW-DF2, but by +1.4 in r²SCAN+rVV10, so their magnetic states may differ."]}, "run_times": ["a search for a fragment's poses with the learned potential PET-MAD (114 atoms): 1,244 s on 16 vCPUs (AMD EPYC).", "a search for a step's saddles with the learned potential PET-MAD (114 atoms): 1,427 s on 16 vCPUs (AMD EPYC).", "rev-vdW-DF2 search for a saddle and its ends in our DFT code, with the learned potential PET-MAD choosing the steps, 2 runs (114 atoms): 1,025 to 11,565 s each on 16 vCPUs (AMD EPYC, Intel Xeon).", "rev-vdW-DF2 relaxation of a slab in our DFT code (100 atoms): 225 s on 16 vCPUs (AMD EPYC).", "rev-vdW-DF2 single point on a slab in our DFT code, with a search for lower electronic states, 3 runs (100 to 114 atoms): 259 to 381 s each on 16 vCPUs (AMD EPYC).", "r²SCAN+rVV10 single point on a slab in our DFT code, with a search for lower electronic states, 2 runs (100 to 114 atoms): 455 to 893 s each on 16 vCPUs (AMD EPYC).", "optB88-vdW single point on a slab in our DFT code, with a search for lower electronic states, 2 runs (100 to 114 atoms): 285 to 455 s each on 16 vCPUs (AMD EPYC).", "RPBE single point on a slab in our DFT code, with a search for lower electronic states, 2 runs (100 to 114 atoms): 281 to 413 s each on 16 vCPUs (AMD EPYC, Intel Xeon).", "searches for saddles and their ends with a learned potential, and not DFT (114 atoms): 24 s on one shared H100.", "rev-vdW-DF2 force constants of an adsorbate by finite differences in our DFT code, 3 runs (114 atoms): 1,884 to 3,580 s each on 16 vCPUs (AMD EPYC, Intel Xeon)."]}